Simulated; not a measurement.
{"formula": "KCdPO4", "space_group": "Cmcm", "property": "refractive index and optical absorption", "method": {"name": "r²SCAN by independent particles, moved to HSE06's gap, without excitons, local fields, phonons or spin–orbit coupling", "program": "dft", "known_error": "In our tests on 54 crystals with direct gaps over 1.2 eV, it missed the refractive index measured below the gap by 3% on average, while Abbe numbers were about a quarter too high, and absorption near the edge was often only half the measured."}, "notes": ["The remaining notes are on the crystal's structure and ground state.", "The gap in r²SCAN is typically 20 to 30% too narrow, by our tests."], "caution": "The crystal's structure or ground state is in some doubt; see the notes after the results.", "structure": {"cell": {"a": 5.553, "b": 9.159, "c": 7.375}, "sites": [["K", "4c", 0, 0.3219, 0.25], ["Cd", "4a", 0, 0, 0], ["P", "4c", 0, 0.6726, 0.25], ["O", "8f", 0, 0.2297, 0.5814], ["O", "8g", 0.2283, 0.5729, 0.25]], "relaxed_in": "r²SCAN", "starting_structure": "a calculated one, made by putting other elements into a structure from the Materials Project or the Crystallography Open Database and relaxing it with the learned potential PET-OMat"}, "values": {"refractive_index_at_long_wavelengths": 1.69, "electronic_permittivity": 2.87, "refractive_index_at_589_nm": 1.71, "refractive_index_at_589_nm_by_polarisation": {"along a": 1.69, "along b": 1.73, "along c": 1.71}, "birefringence_at_long_wavelengths": 0.044, "birefringence_at_589_nm": 0.047, "abbe_number": 57, "onset_of_direct_absorption_at_1_per_μm_eV": 5.77, "onset_above_band_gap_eV": 1.4, "onset_of_direct_absorption_at_10_per_μm_eV": 6.4, "direct_absorption_at_589_nm_per_μm": 0, "efficiency_of_an_ideal_solar_cell_0.5_μm_thick_by_direct_absorption_percent": 0.0}, "ground_state": {"method": "r²SCAN", "program": "dft", "energy_above_hull_meV_per_atom": 25, "magnetic_order": "none"}, "notes_on_the_results": {"notes": ["Every transition is moved up by 1.20 eV, which makes the least direct gap 4.76 eV, as in HSE06. The band gap in HSE06 is 4.37 eV, and without phonons nothing is absorbed between the two.", "The transition across r²SCAN's least direct gap, at Γ, is forbidden or nearly so: its Kane energy 2|p|²/m is under 0.01 eV. The first transition at that point whose mean Kane energy is 1 eV or more lies 1.09 eV higher.", "Direct absorption that is under 1 per μm, but can still matter in a thick piece, begins at the least direct gap of 4.76 eV.", "Some polarisation reaches 1 per μm at 5.56 eV, and at 6.03 eV all of them do, a spread of 0.47 eV. By axis, it is first reached at 5.77 eV along a, 6.03 eV along b and 5.56 eV along c.", "Up to 12 eV, the mean ε₂, smoothed by 0.1 eV, has peaks of 1.8 at 7.0 eV, 1.7 at 9.4 eV and 2.7 at 10.8 eV.", "The onsets share the error of HSE06's gap. In our tests on crystals other than halides to which it gave 4 to 6 eV, HSE06 missed 14 measured band gaps by 0.4 eV on average, nearly always too narrow, and 28 edges of absorption by as much, either way.", "The remaining notes are on the crystal's structure and ground state.", "The crystal lies 25 meV per atom above another structure of this formula, one built by analogy with a form of KMnPO₄, in space group P-1."]}, "run_times": {"this_property": ["HSE06 single point with band energies (14 atoms, 36 k-points, bands at 4 k-points): 18 s on 16 vCPUs (Intel Xeon).", "r²SCAN single point with independent-particle optics (14 atoms, 96 k-points, 48-point k-mesh for the optics, 100 bands, k·p interpolation between the k-points): 52 s on 4 vCPUs (Intel Xeon).", "r²SCAN single point with independent-particle optics (14 atoms, 96 k-points, 1 k-point for the optics, 25 empty bands): 20 s on 4 vCPUs (Intel Xeon).", "Together these used 9.6 vCPU-minutes."]}}